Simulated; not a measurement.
{"formula": "Pd6SnTeS", "space_group": "I4mm", "property": "plasma frequency and Fermi velocity", "method": {"name": "r²SCAN", "program": "The DFT code and BoltzTraP2 26.3.1", "known_error": "In our tests on 28 metals, its plasma frequencies missed the measured ones by 13% in the median and were mostly too high, most of all in the magnets Fe and FeSn, at 1.7 and 2.6 times the measured."}, "notes": ["BoltzTraP2 interpolated the bands from 302 irreducible k-points. The sums over the Fermi surface are at 300 K, without spin–orbit coupling. The plasma frequency is Drude's, unscreened. All electrons are taken to have one mean free path λ, which isn't calculated. Correlations that make electrons heavier are left out."], "values": {"plasma_frequency_eV": 3.41, "rms_fermi_velocity_1e5_m_per_s": 3.79, "resistivity_times_mean_free_path_1e-16_ohm_m2": 18.3, "lowest_plasma_frequency_eV": 2.38, "highest_plasma_frequency_eV": 3.82, "resistivity_times_mean_free_path_along_best_axis_1e-16_ohm_m2": 14.4, "resistivity_times_mean_free_path_along_worst_axis_1e-16_ohm_m2": 39.9}, "structure": {"cell": {"a": 4.01, "c": 19.744}, "sites": [["Pd", "2a", 0, 0, 0], ["Pd", "2a", 0, 0, 0.2852], ["Pd", "4b", 0, 0.5, 0.1002], ["Pd", "4b", 0, 0.5, 0.3984], ["Sn", "2a", 0, 0, 0.4975], ["Te", "2a", 0, 0, 0.8045], ["S", "2a", 0, 0, 0.167]], "relaxed_in": "r²SCAN", "starting_structure": "a calculated one, made by putting other elements into a structure from the Materials Project or the Crystallography Open Database and relaxing it with the learned potential PET-OMat"}, "ground_state": {"method": "r²SCAN", "program": "dft", "energy_above_hull_meV_per_atom": 25, "magnetic_order": "none"}, "notes_on_the_results": {"notes": ["The plasma frequency is 3.82 eV in the ab plane and 2.38 along c, with a root mean square of 3.41. On their own k-mesh, these sums have 0.55 states per eV and atom at the Fermi level.", "The resistivity times λ is 14.4 × 10⁻¹⁶ Ω m² in the ab plane and 39.9 along c, with a harmonic mean of 18.3."]}, "run_times": {"this_property": ["r²SCAN single point with band energies (9 atoms, 288 k-points, bands at 60 k-points): 26 s on 4 vCPUs (AMD EPYC).", "r²SCAN single point with band energies, 4 runs (9 atoms, 288 k-points): from 13 s (bands at 157 k-points) to 28 s (bands at 320 k-points) on 16 vCPUs (AMD EPYC), summing to 87 s.", "BoltzTraP2, band interpolation and Boltzmann transport, 3 runs (9 atoms, 6 bands): from 5 s (60 irreducible k-points) to 6 s (302 irreducible k-points) on 4 vCPUs (AMD EPYC), summing to 17 s.", "Together these used 26 vCPU-minutes."]}}